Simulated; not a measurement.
{"formula": "SrBiInCl6", "space_group": "P-31c", "property": "electric field gradients and quadrupole couplings", "method": {"name": "r²SCAN+rVV10", "program": "dft", "known_error": "In our tests on 74 crystals, 83 quadrupole couplings of various elements lay typically 10% from the measured ones, and within 25% four times in five, though small ones can be far off."}, "notes": ["The gradients are for atoms at rest. Vzz is the tensor's principal value of largest size. A coupling is the size of eQVzz/h, for the isotope's tabulated quadrupole moment Q (Stone, IAEA, INDC(NDS)-0833, 2021, and for Bi arXiv:2503.19488). The gradients are calculated with harder PAW data than usual, which can change the gradients at elements other than Bi by about a tenth.", "Spin–orbit coupling is left out, which can move the gradients at and beside Bi and In. In our tests it moved some heavy elements' by next to nothing, and Bi's in Bi₂Se₃ by over half.", "The remaining notes are on the crystal's structure and ground state.", "Without spin–orbit coupling, the gap in r²SCAN+rVV10 of a compound of Pb, Bi or Po can be far wider than the real one, as it is in PbTe and Bi₂Te₃.", "With spin–orbit coupling a gap in r²SCAN+rVV10 is usually too narrow, so it needn't be nearer the real one than the gap without."], "structure": {"cell": {"a": 7.353, "c": 12.653}, "sites": [["Sr", "2c", "1/3", "2/3", 0.25], ["Bi", "2d", "2/3", "1/3", 0.25], ["In", "2b", 0, 0, 0], ["Cl", "12i", 0.0175, 0.3729, 0.6284]], "relaxed_in": "r²SCAN+rVV10", "starting_structure": "a calculated one from the Alexandria database"}, "values": {"sites": {"Sr": {"Vzz_1e21_V_per_m2": 2.31, "asymmetry": 0.0, "isotope": "87Sr", "quadrupole_coupling_size_MHz": 17.0, "highest_NQR_line_MHz": 2.84}, "Bi": {"Vzz_1e21_V_per_m2": 3.04, "asymmetry": 0.0, "Vzz_axis": "along c", "isotope": "209Bi", "quadrupole_coupling_size_MHz": 31.0, "highest_NQR_line_MHz": 5.17}, "In": {"Vzz_1e21_V_per_m2": 1.01, "asymmetry": 0.0, "isotope": "115In", "quadrupole_coupling_size_MHz": 18.8, "highest_NQR_line_MHz": 3.13}, "Cl": {"Vzz_1e21_V_per_m2": 8.79, "asymmetry": 0.49, "isotope": "35Cl", "quadrupole_coupling_size_MHz": 17.4, "highest_NQR_line_MHz": 9.03}}}, "ground_state": {"method": "r²SCAN+rVV10", "program": "dft", "energy_above_hull_meV_per_atom": 109, "magnetic_order": "none"}, "notes_on_the_results": {"notes": ["By Löwdin's projections, Bi's p orbital along the axis of Vzz holds 0.59 electrons, and the two across it 0.61 each on average. These counts move charge from anions to cations, so they compare only between sites with like neighbours, and to about 0.03 electron. In our tests an imbalance of under 0.2 electron followed the gradient poorly."]}, "run_times": {"this_property": ["r²SCAN+rVV10 single point with electric field gradients (18 atoms, 75 k-points, 800 eV cutoff): 21 s on 16 vCPUs (Intel Xeon).", "r²SCAN+rVV10 single point (18 atoms, 75 k-points): 11 s on 16 vCPUs (Intel Xeon).", "Together these used 8.5 vCPU-minutes."]}}